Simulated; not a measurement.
{"material": "monolayer SnS on Nb₂CS₂", "family": "contacts to monolayer semiconductors", "design": {"channel": "SnS", "contact": "Nb2CS2", "face": null}, "system": "monolayer SnS on Nb₂CS₂", "channel": "SnS", "contact": "Nb₂CS₂", "contact_structure": "sulfur-ended MXene", "contact_face": "(0001)", "method": "One unstrained sheet on a slab of the contact, relaxed in r²SCAN+rVV10 by our DFT code, with 0.1 eV of Gaussian smearing, from a structure that the learned potential PET-MAD had chosen and relaxed. The free sheet's HSE06 band edges, with spin–orbit shifts from r²SCAN in VASP, are placed by the electrostatic potential at the sheet's innermost atoms. The values are the cells' weighted mean.", "check_against_measurements": {"summary": "Against published spectra of 18 monolayers on clean conductors (such as those of Bruix et al.), hole barriers were 0.20 eV off (root mean square, and 0.64 at worst), and the change from one channel to another 0.13 eV off, while three monolayer transistors' electron barriers (Xing et al. and Liu et al.) were 0.16 to 0.63 eV under the calculated ones. The change from one contact to another is much less sure: in those spectra it was 0.23 eV off, no better than predicting no change (0.20), and in devices, mostly of thicker flakes that were calculated as one sheet, it was 0.34 eV off against 0.42, a gain that rests on one laboratory's series, with only 5 of 14 large calculated changes measured at half their size or more. One more measured contact gave no result, as its relaxation didn't settle. A later comparison, with one spectrum each of MoSSe, WSSe, PtTe₂, phosphorene, arsenene and PbI₂ (such as that of Sakano et al.), was worse: their hole barriers were 0.38 eV off (0.73 for phosphorene), and a change of channel 0.41 eV, against 0.73 for predicting none. Beyond those, only the dichalcogenides of Mo and W, PtSe₂, InSe and GaSe were compared. The other properties, the metallic compounds and most of the other contacts weren't.", "properties": {"electron barrier": {"bar": "missed, with an error of 0.23 eV in a change of contact in spectra, against 0.20 for predicting no change, though it met the bar in devices and, over all the spectra, for a change of channel", "least_change_taken_as_resolved": "0.45 eV"}, "hole barrier": {"bar": "missed, with an error of 0.23 eV in a change of contact in spectra, against 0.20 for predicting no change, though it met the bar in devices and, over all the spectra, for a change of channel", "least_change_taken_as_resolved": "0.45 eV"}}, "failed": {"a barrier's change between two contacts, against spectra": "an error in a change of 0.23 eV, against a bar of 0.40 and 0.20 for predicting no change, though it beat that against devices"}}, "limits": "This is an ideal, clean and static contact to an undoped sheet, unlike a metal that is evaporated straight onto one. The free sheet's edges are moved rigidly, which leaves out the contact's screening of the gap and the mixing of their states. Barriers read from transistors can be far lower. Only pure Fe, Co and Ni have spin, and no charge density wave is looked for, though a contact's free top layer can relax into one. The sheet can shift one thin slab's work function by up to about 0.3 eV.", "definitions": "The electron barrier is the sheet's conduction edge less the Fermi level, and the hole barrier the Fermi level less its valence edge. The spacing is between the two facing planes of atoms. The work of separation parts the two without letting either relax.", "free_sheet": {"structure": "puckered", "lattice_A": [3.959, 4.351], "ionisation_energy_eV": 5.134, "electron_affinity_eV": 2.996}, "values": {"electron_barrier_eV": 1.863, "hole_barrier_eV": 0.275, "work_function_of_slab_underside_eV": 5.797, "vacuum_level_change_on_adding_sheet_eV": -0.877, "rigid_work_of_separation_J_per_m2": 0.408, "spacing_between_outer_planes_A": 2.996}, "cells": [{"contact_thickness": "2 layers", "contact_strains": [0.0312, -0.0215], "area_A2": 103.35, "weight": 0.565, "values": {"electron_barrier_eV": 1.882, "hole_barrier_eV": 0.256, "work_function_of_slab_underside_eV": 5.818, "vacuum_level_change_on_adding_sheet_eV": -0.88, "rigid_work_of_separation_J_per_m2": 0.425, "spacing_between_outer_planes_A": 2.934}, "largest_force_eV_per_A": 0.027, "structure_from_learned_potential": {"cell_A": [[0.0, 8.701, 0.0], [-11.878, 0.0, 0.0], [0.0, 0.0, 34.509]], "symbols": ["Sn", "Sn", "S", "S", "Sn", "Sn", "S", "S", "Sn", "Sn", "S", "S", "Sn", "Sn", "S", "S", "Sn", "Sn", "S", "S", "Sn", "Sn", "S", "S", "S", "S", "S", "S", "S", "S", "S", "S", "S", "S", "S", "Nb", "Nb", "Nb", "Nb", "Nb", "Nb", "Nb", "Nb", "Nb", "Nb", "Nb", "C", "C", "C", "C", "C", "C", "C", "C", "C", "C", "C", "Nb", "Nb", "Nb", "Nb", "Nb", "Nb", "Nb", "Nb", "Nb", "Nb", "Nb", "S", "S", "S", "S", "S", "S", "S", "S", "S", "S", "S", "S", "S", "S", "S", "S", "S", "S", "S", "S", "S", "S", "Nb", "Nb", "Nb", "Nb", "Nb", "Nb", "Nb", "Nb", "Nb", "Nb", "Nb", "C", "C", "C", "C", "C", "C", "C", "C", "C", "C", "C", "Nb", "Nb", "Nb", "Nb", "Nb", "Nb", "Nb", "Nb", "Nb", "Nb", "Nb", "S", "S", "S", "S", "S", "S", "S", "S", "S", "S", "S"], "positions_A": [[-18.802, 7.182, 24.59], [-16.839, 9.383, 27.495], [-18.812, 7.619, 27.157], [-16.833, 9.768, 24.956], [-18.812, 11.523, 24.584], [-16.841, 13.723, 27.486], [-18.815, 11.963, 27.155], [-16.832, 14.114, 24.947], [-14.854, 7.187, 24.601], [-12.876, 9.367, 27.508], [-14.858, 7.619, 27.172], [-12.867, 9.759, 24.971], [-14.834, 11.52, 24.6], [-12.879, 13.727, 27.509], [-14.854, 11.963, 27.166], [-12.883, 14.122, 24.974], [-10.886, 7.168, 24.593], [-8.919, 9.376, 27.49], [-10.892, 7.609, 27.164], [-8.925, 9.77, 24.952], [-10.897, 11.543, 24.602], [-8.914, 13.731, 27.49], [-10.893, 11.974, 27.171], [-8.911, 14.113, 24.95], [-2.095, 6.273, 21.51], [-1.015, 3.114, 21.518], [0.065, -0.048, 21.509], [-5.329, 7.07, 21.516], [-4.26, 3.902, 21.51], [-3.172, 0.743, 21.522], [-8.578, 7.856, 21.515], [-7.49, 4.7, 21.516], [-6.417, 1.527, 21.514], [-10.734, 5.485, 21.521], [-9.648, 2.323, 21.511], [-1.756, 8.143, 19.898], [-0.674, 4.975, 19.898], [-11.474, 1.813, 19.897], [-4.992, 0.232, 19.9], [-3.915, 5.765, 19.896], [-2.837, 2.603, 19.899], [-8.234, 1.018, 19.897], [-7.155, 6.559, 19.898], [-6.078, 3.395, 19.896], [-10.397, 7.349, 19.898], [-9.312, 4.188, 19.9], [-3.567, 7.62, 18.717], [-2.487, 4.455, 18.718], [-1.407, 1.293, 18.716], [-6.805, 8.411, 18.718], [-5.727, 5.247, 18.716], [-4.647, 2.083, 18.718], [-10.047, 0.5, 18.716], [-8.966, 6.039, 18.717], [-7.888, 2.873, 18.717], [-0.328, 6.828, 18.718], [-11.124, 3.665, 18.717], [-2.137, 6.309, 17.539], [-1.058, 3.145, 17.538], [0.022, -0.02, 17.539], [-5.377, 7.1, 17.539], [-4.297, 3.935, 17.539], [-3.216, 0.772, 17.539], [-8.617, 7.89, 17.538], [-7.536, 4.727, 17.539], [-6.456, 1.562, 17.538], [-10.775, 5.518, 17.539], [-9.696, 2.354, 17.539], [-1.8, 8.174, 15.923], [-0.72, 5.01, 15.923], [-11.518, 1.846, 15.923], [-5.039, 0.264, 15.923], [-3.959, 5.801, 15.923], [-2.88, 2.637, 15.923], [-8.279, 1.055, 15.923], [-7.199, 6.592, 15.923], [-6.119, 3.428, 15.923], [-10.438, 7.383, 15.923], [-9.358, 4.219, 15.923], [-2.16, 6.328, 12.602], [-1.08, 3.164, 12.602], [0.0, 0.0, 12.602], [-5.399, 7.119, 12.602], [-4.319, 3.955, 12.602], [-3.239, 0.791, 12.602], [-8.638, 7.91, 12.602], [-7.559, 4.746, 12.602], [-6.479, 1.582, 12.602], [-10.798, 5.537, 12.602], [-9.718, 2.373, 12.602], [-1.8, 8.174, 10.984], [-0.72, 5.01, 10.984], [-11.518, 1.846, 10.984], [-5.039, 0.264, 10.984], [-3.959, 5.801, 10.984], [-2.88, 2.637, 10.984], [-8.279, 1.055, 10.984], [-7.199, 6.592, 10.984], [-6.119, 3.428, 10.984], [-10.438, 7.383, 10.984], [-9.358, 4.219, 10.984], [-3.599, 7.647, 9.798], [-2.52, 4.482, 9.798], [-1.44, 1.318, 9.798], [-6.839, 8.438, 9.798], [-5.759, 5.274, 9.798], [-4.679, 2.109, 9.798], [-10.078, 0.527, 9.798], [-8.998, 6.064, 9.798], [-7.919, 2.9, 9.798], [-0.36, 6.856, 9.798], [-11.158, 3.691, 9.798], [-2.16, 6.328, 8.62], [-1.08, 3.164, 8.62], [0.0, 0.0, 8.62], [-5.399, 7.119, 8.62], [-4.319, 3.955, 8.62], [-3.239, 0.791, 8.62], [-8.638, 7.91, 8.62], [-7.559, 4.746, 8.62], [-6.479, 1.582, 8.62], [-10.798, 5.537, 8.62], [-9.718, 2.373, 8.62], [-1.8, 8.174, 7.0], [-0.72, 5.01, 7.0], [-11.518, 1.846, 7.0], [-5.039, 0.264, 7.0], [-3.959, 5.801, 7.0], [-2.88, 2.637, 7.0], [-8.279, 1.055, 7.0], [-7.199, 6.592, 7.0], [-6.119, 3.428, 7.0], [-10.438, 7.383, 7.0], [-9.358, 4.219, 7.0]]}, "structure_after_dft": {"cell_A": [[0.0, 8.701, 0.0], [-11.878, 0.0, 0.0], [0.0, 0.0, 34.509]], "symbols": ["Sn", "Sn", "S", "S", "Sn", "Sn", "S", "S", "Sn", "Sn", "S", "S", "Sn", "Sn", "S", "S", "Sn", "Sn", "S", "S", "Sn", "Sn", "S", "S", "S", "S", "S", "S", "S", "S", "S", "S", "S", "S", "S", "Nb", "Nb", "Nb", "Nb", "Nb", "Nb", "Nb", "Nb", "Nb", "Nb", "Nb", "C", "C", "C", "C", "C", "C", "C", "C", "C", "C", "C", "Nb", "Nb", "Nb", "Nb", "Nb", "Nb", "Nb", "Nb", "Nb", "Nb", "Nb", "S", "S", "S", "S", "S", "S", "S", "S", "S", "S", "S", "S", "S", "S", "S", "S", "S", "S", "S", "S", "S", "S", "Nb", "Nb", "Nb", "Nb", "Nb", "Nb", "Nb", "Nb", "Nb", "Nb", "Nb", "C", "C", "C", "C", "C", "C", "C", "C", "C", "C", "C", "Nb", "Nb", "Nb", "Nb", "Nb", "Nb", "Nb", "Nb", "Nb", "Nb", "Nb", "S", "S", "S", "S", "S", "S", "S", "S", "S", "S", "S"], "positions_A": [[-18.839, 7.207, 24.362], [-16.86, 9.386, 27.322], [-18.845, 7.646, 26.923], [-16.867, 9.793, 24.782], [-18.843, 11.553, 24.357], [-16.851, 13.732, 27.304], [-18.832, 11.993, 26.923], [-16.856, 14.162, 24.761], [-14.894, 7.224, 24.361], [-12.887, 9.377, 27.313], [-14.878, 7.648, 26.926], [-12.888, 9.795, 24.77], [-14.869, 11.53, 24.352], [-12.907, 13.742, 27.313], [-14.88, 11.991, 26.912], [-12.912, 14.161, 24.772], [-10.911, 7.178, 24.348], [-8.943, 9.387, 27.306], [-10.915, 7.638, 26.913], [-8.948, 9.818, 24.764], [-10.931, 11.578, 24.366], [-8.934, 13.73, 27.324], [-10.926, 12.0, 26.928], [-8.935, 14.136, 24.782], [-2.109, 6.291, 21.413], [-1.035, 3.13, 21.428], [0.052, -0.035, 21.42], [-5.346, 7.088, 21.422], [-4.276, 3.917, 21.421], [-3.186, 0.762, 21.433], [-8.599, 7.872, 21.427], [-7.502, 4.716, 21.427], [-6.433, 1.544, 21.421], [-10.751, 5.504, 21.431], [-9.664, 2.339, 21.414], [-1.778, 8.164, 19.81], [-0.686, 4.98, 19.801], [-11.496, 1.832, 19.804], [-5.007, 0.244, 19.807], [-3.934, 5.777, 19.803], [-2.858, 2.622, 19.797], [-8.248, 1.022, 19.8], [-7.177, 6.581, 19.802], [-6.099, 3.412, 19.803], [-10.418, 7.365, 19.797], [-9.332, 4.208, 19.811], [-3.575, 7.628, 18.621], [-2.495, 4.467, 18.618], [-1.412, 1.301, 18.618], [-6.813, 8.421, 18.619], [-5.734, 5.256, 18.617], [-4.655, 2.092, 18.618], [-10.054, 0.511, 18.617], [-8.971, 6.047, 18.618], [-7.896, 2.882, 18.62], [-0.338, 6.838, 18.618], [-11.132, 3.674, 18.621], [-2.133, 6.31, 17.431], [-1.059, 3.148, 17.429], [0.025, -0.015, 17.428], [-5.38, 7.106, 17.432], [-4.295, 3.938, 17.426], [-3.212, 0.773, 17.431], [-8.616, 7.892, 17.426], [-7.533, 4.732, 17.431], [-6.449, 1.56, 17.429], [-10.768, 5.515, 17.43], [-9.696, 2.36, 17.432], [-1.8, 8.174, 15.817], [-0.72, 5.01, 15.817], [-11.518, 1.846, 15.817], [-5.039, 0.264, 15.817], [-3.959, 5.801, 15.817], [-2.88, 2.637, 15.817], [-8.279, 1.055, 15.817], [-7.199, 6.592, 15.817], [-6.119, 3.428, 15.817], [-10.438, 7.383, 15.817], [-9.358, 4.219, 15.817], [-2.16, 6.328, 12.806], [-1.08, 3.164, 12.806], [0.0, 0.0, 12.806], [-5.399, 7.119, 12.806], [-4.319, 3.955, 12.806], [-3.239, 0.791, 12.806], [-8.638, 7.91, 12.806], [-7.559, 4.746, 12.806], [-6.479, 1.582, 12.806], [-10.798, 5.537, 12.806], [-9.718, 2.373, 12.806], [-1.8, 8.174, 11.19], [-0.72, 5.01, 11.19], [-11.518, 1.846, 11.19], [-5.039, 0.264, 11.19], [-3.959, 5.801, 11.19], [-2.88, 2.637, 11.19], [-8.279, 1.055, 11.19], [-7.199, 6.592, 11.19], [-6.119, 3.428, 11.19], [-10.438, 7.383, 11.19], [-9.358, 4.219, 11.19], [-3.599, 7.647, 10.001], [-2.52, 4.482, 10.001], [-1.44, 1.318, 10.001], [-6.839, 8.438, 10.001], [-5.759, 5.274, 10.001], [-4.679, 2.109, 10.001], [-10.078, 0.527, 10.001], [-8.998, 6.064, 10.001], [-7.919, 2.9, 10.001], [-0.36, 6.856, 10.001], [-11.158, 3.691, 10.001], [-2.16, 6.328, 8.815], [-1.08, 3.164, 8.815], [0.0, 0.0, 8.815], [-5.399, 7.119, 8.815], [-4.319, 3.955, 8.815], [-3.239, 0.791, 8.815], [-8.638, 7.91, 8.815], [-7.559, 4.746, 8.815], [-6.479, 1.582, 8.815], [-10.798, 5.537, 8.815], [-9.718, 2.373, 8.815], [-1.8, 8.174, 7.198], [-0.72, 5.01, 7.198], [-11.518, 1.846, 7.198], [-5.039, 0.264, 7.198], [-3.959, 5.801, 7.198], [-2.88, 2.637, 7.198], [-8.279, 1.055, 7.198], [-7.199, 6.592, 7.198], [-6.119, 3.428, 7.198], [-10.438, 7.383, 7.198], [-9.358, 4.219, 7.198]]}}, {"contact_thickness": "2 layers", "contact_strains": [0.0214, -0.034], "area_A2": 137.8, "weight": 0.435, "values": {"electron_barrier_eV": 1.839, "hole_barrier_eV": 0.298, "work_function_of_slab_underside_eV": 5.77, "vacuum_level_change_on_adding_sheet_eV": -0.874, "rigid_work_of_separation_J_per_m2": 0.385, "spacing_between_outer_planes_A": 3.076}, "largest_force_eV_per_A": 0.028, "structure_from_learned_potential": {"cell_A": [[7.919, 8.701, 0.0], [-7.919, 8.701, 0.0], [0.0, 0.0, 34.712]], "symbols": ["Sn", "Sn", "S", "S", "Sn", "Sn", "S", "S", "Sn", "Sn", "S", "S", "Sn", "Sn", "S", "S", "Sn", "Sn", "S", "S", "Sn", "Sn", "S", "S", "Sn", "Sn", "S", "S", "Sn", "Sn", "S", "S", "S", "S", "S", "S", "S", "S", "S", "S", "S", "S", "S", "S", "S", "S", "S", "Nb", "Nb", "Nb", "Nb", "Nb", "Nb", "Nb", "Nb", "Nb", "Nb", "Nb", "Nb", "Nb", "Nb", "Nb", "C", "C", "C", "C", "C", "C", "C", "C", "C", "C", "C", "C", "C", "C", "C", "Nb", "Nb", "Nb", "Nb", "Nb", "Nb", "Nb", "Nb", "Nb", "Nb", "Nb", "Nb", "Nb", "Nb", "Nb", "S", "S", "S", "S", "S", "S", "S", "S", "S", "S", "S", "S", "S", "S", "S", "S", "S", "S", "S", "S", "S", "S", "S", "S", "S", "S", "S", "S", "S", "S", "Nb", "Nb", "Nb", "Nb", "Nb", "Nb", "Nb", "Nb", "Nb", "Nb", "Nb", "Nb", "Nb", "Nb", "Nb", "C", "C", "C", "C", "C", "C", "C", "C", "C", "C", "C", "C", "C", "C", "C", "Nb", "Nb", "Nb", "Nb", "Nb", "Nb", "Nb", "Nb", "Nb", "Nb", "Nb", "Nb", "Nb", "Nb", "Nb", "S", "S", "S", "S", "S", "S", "S", "S", "S", "S", "S", "S", "S", "S", "S"], "positions_A": [[-4.742, 19.984, 24.882], [-2.739, 22.12, 27.711], [-4.744, 20.356, 27.447], [-2.74, 22.45, 25.16], [-4.741, 24.222, 24.791], [-2.784, 26.427, 27.704], [-4.745, 24.637, 27.358], [-2.794, 26.816, 25.168], [-0.791, 15.555, 24.785], [1.206, 17.724, 27.706], [-0.786, 15.997, 27.351], [1.221, 18.113, 25.17], [-0.73, 19.931, 24.827], [1.218, 22.126, 27.704], [-0.738, 20.357, 27.395], [1.222, 22.533, 25.162], [-0.773, 24.259, 24.783], [1.174, 26.499, 27.676], [-0.786, 24.702, 27.349], [1.165, 26.911, 25.136], [-0.837, 28.636, 24.83], [1.162, 30.822, 27.712], [-0.834, 29.059, 27.398], [1.171, 31.149, 25.161], [3.175, 19.885, 24.793], [5.121, 22.126, 27.705], [3.172, 20.352, 27.358], [5.126, 22.531, 25.162], [3.177, 24.305, 24.775], [5.167, 26.498, 27.676], [3.173, 24.772, 27.34], [5.183, 26.909, 25.136], [4.749, 8.605, 21.604], [3.167, 5.704, 21.606], [1.576, 2.81, 21.611], [-0.003, -0.087, 21.607], [3.166, 11.507, 21.592], [1.583, 8.605, 21.604], [-0.006, 5.708, 21.605], [-1.596, 2.807, 21.597], [1.584, 14.416, 21.604], [0.009, 11.508, 21.596], [-1.583, 8.615, 21.607], [-3.17, 5.715, 21.604], [-1.58, 14.408, 21.605], [-3.162, 11.511, 21.611], [-4.752, 8.619, 21.608], [6.331, 9.6, 19.974], [4.751, 6.704, 19.977], [3.167, 3.799, 19.983], [-6.337, 9.606, 19.978], [-3.169, 3.81, 19.974], [3.167, 9.597, 19.973], [1.583, 6.704, 19.977], [-0.002, 3.803, 19.979], [-4.752, 6.712, 19.974], [1.584, 12.511, 19.973], [0.003, 9.6, 19.974], [-1.585, 6.71, 19.976], [0.0, 15.411, 19.975], [-1.582, 12.504, 19.978], [-3.166, 9.605, 19.977], [4.748, 10.591, 18.782], [3.165, 7.685, 18.782], [1.582, 4.786, 18.786], [-0.004, 1.89, 18.785], [3.166, 13.494, 18.782], [1.583, 10.591, 18.782], [-0.001, 7.688, 18.782], [-1.585, 4.79, 18.784], [-6.337, 7.693, 18.783], [-0.003, 13.492, 18.784], [-1.584, 10.591, 18.784], [-3.169, 7.693, 18.783], [6.332, 7.688, 18.782], [-3.17, 13.488, 18.786], [-4.753, 10.591, 18.786], [4.749, 8.668, 17.59], [3.166, 5.767, 17.592], [1.582, 2.869, 17.592], [-0.002, -0.03, 17.591], [3.166, 11.57, 17.591], [1.582, 8.668, 17.59], [-0.001, 5.768, 17.592], [-1.586, 2.869, 17.591], [1.582, 14.472, 17.591], [-0.001, 11.57, 17.591], [-1.585, 8.671, 17.591], [-3.169, 5.771, 17.591], [-1.586, 14.47, 17.592], [-3.169, 11.57, 17.592], [-4.753, 8.672, 17.592], [6.335, 9.668, 15.96], [4.751, 6.768, 15.96], [3.168, 3.867, 15.96], [-6.335, 9.668, 15.96], [-3.168, 3.867, 15.96], [3.168, 9.668, 15.96], [1.584, 6.768, 15.96], [0.0, 3.867, 15.96], [-4.751, 6.768, 15.96], [1.584, 12.568, 15.96], [0.0, 9.668, 15.96], [-1.584, 6.768, 15.96], [0.0, 15.469, 15.96], [-1.584, 12.568, 15.96], [-3.168, 9.668, 15.96], [4.751, 8.701, 12.657], [3.168, 5.801, 12.657], [1.584, 2.9, 12.657], [0.0, 0.0, 12.657], [3.168, 11.602, 12.657], [1.584, 8.701, 12.657], [0.0, 5.801, 12.657], [-1.584, 2.9, 12.657], [1.584, 14.502, 12.657], [0.0, 11.602, 12.657], [-1.584, 8.701, 12.657], [-3.168, 5.801, 12.657], [-1.584, 14.502, 12.657], [-3.168, 11.602, 12.657], [-4.751, 8.701, 12.657], [6.335, 9.668, 11.023], [4.751, 6.768, 11.023], [3.168, 3.867, 11.023], [-6.335, 9.668, 11.023], [-3.168, 3.867, 11.023], [3.168, 9.668, 11.023], [1.584, 6.768, 11.023], [0.0, 3.867, 11.023], [-4.751, 6.768, 11.023], [1.584, 12.568, 11.023], [0.0, 9.668, 11.023], [-1.584, 6.768, 11.023], [0.0, 15.469, 11.023], [-1.584, 12.568, 11.023], [-3.168, 9.668, 11.023], [4.751, 10.635, 9.826], [3.168, 7.734, 9.826], [1.584, 4.834, 9.826], [0.0, 1.934, 9.826], [3.168, 13.535, 9.826], [1.584, 10.635, 9.826], [0.0, 7.734, 9.826], [-1.584, 4.834, 9.826], [-6.335, 7.734, 9.826], [0.0, 13.535, 9.826], [-1.584, 10.635, 9.826], [-3.168, 7.734, 9.826], [6.335, 7.734, 9.826], [-3.168, 13.535, 9.826], [-4.751, 10.635, 9.826], [4.751, 8.701, 8.634], [3.168, 5.801, 8.634], [1.584, 2.9, 8.634], [0.0, 0.0, 8.634], [3.168, 11.602, 8.634], [1.584, 8.701, 8.634], [0.0, 5.801, 8.634], [-1.584, 2.9, 8.634], [1.584, 14.502, 8.634], [0.0, 11.602, 8.634], [-1.584, 8.701, 8.634], [-3.168, 5.801, 8.634], [-1.584, 14.502, 8.634], [-3.168, 11.602, 8.634], [-4.751, 8.701, 8.634], [6.335, 9.668, 7.0], [4.751, 6.768, 7.0], [3.168, 3.867, 7.0], [-6.335, 9.668, 7.0], [-3.168, 3.867, 7.0], [3.168, 9.668, 7.0], [1.584, 6.768, 7.0], [0.0, 3.867, 7.0], [-4.751, 6.768, 7.0], [1.584, 12.568, 7.0], [0.0, 9.668, 7.0], [-1.584, 6.768, 7.0], [0.0, 15.469, 7.0], [-1.584, 12.568, 7.0], [-3.168, 9.668, 7.0]]}, "structure_after_dft": {"cell_A": [[7.919, 8.701, 0.0], [-7.919, 8.701, 0.0], [0.0, 0.0, 34.712]], "symbols": ["Sn", "Sn", "S", "S", "Sn", "Sn", "S", "S", "Sn", "Sn", "S", "S", "Sn", "Sn", "S", "S", "Sn", "Sn", "S", "S", "Sn", "Sn", "S", "S", "Sn", "Sn", "S", "S", "Sn", "Sn", "S", "S", "S", "S", "S", "S", "S", "S", "S", "S", "S", "S", "S", "S", "S", "S", "S", "Nb", "Nb", "Nb", "Nb", "Nb", "Nb", "Nb", "Nb", "Nb", "Nb", "Nb", "Nb", "Nb", "Nb", "Nb", "C", "C", "C", "C", "C", "C", "C", "C", "C", "C", "C", "C", "C", "C", "C", "Nb", "Nb", "Nb", "Nb", "Nb", "Nb", "Nb", "Nb", "Nb", "Nb", "Nb", "Nb", "Nb", "Nb", "Nb", "S", "S", "S", "S", "S", "S", "S", "S", "S", "S", "S", "S", "S", "S", "S", "S", "S", "S", "S", "S", "S", "S", "S", "S", "S", "S", "S", "S", "S", "S", "Nb", "Nb", "Nb", "Nb", "Nb", "Nb", "Nb", "Nb", "Nb", "Nb", "Nb", "Nb", "Nb", "Nb", "Nb", "C", "C", "C", "C", "C", "C", "C", "C", "C", "C", "C", "C", "C", "C", "C", "Nb", "Nb", "Nb", "Nb", "Nb", "Nb", "Nb", "Nb", "Nb", "Nb", "Nb", "Nb", "Nb", "Nb", "Nb", "S", "S", "S", "S", "S", "S", "S", "S", "S", "S", "S", "S", "S", "S", "S"], "positions_A": [[-4.746, 19.996, 24.708], [-2.729, 22.122, 27.558], [-4.746, 20.375, 27.261], [-2.737, 22.458, 25.003], [-4.746, 24.199, 24.552], [-2.79, 26.418, 27.514], [-4.746, 24.637, 27.114], [-2.8, 26.842, 24.976], [-0.791, 15.567, 24.552], [1.216, 17.716, 27.514], [-0.784, 16.01, 27.118], [1.226, 18.14, 24.976], [-0.72, 19.954, 24.635], [1.23, 22.145, 27.513], [-0.731, 20.377, 27.193], [1.224, 22.561, 24.961], [-0.782, 24.27, 24.552], [1.171, 26.485, 27.525], [-0.79, 24.713, 27.118], [1.158, 26.947, 24.984], [-0.854, 28.656, 24.636], [1.156, 30.824, 27.559], [-0.842, 29.079, 27.195], [1.164, 31.158, 25.004], [3.172, 19.904, 24.566], [5.114, 22.145, 27.513], [3.172, 20.377, 27.124], [5.121, 22.56, 24.962], [3.172, 24.339, 24.538], [5.174, 26.485, 27.525], [3.172, 24.79, 27.111], [5.188, 26.946, 24.984], [4.75, 8.626, 21.528], [3.167, 5.716, 21.515], [1.576, 2.832, 21.529], [-0.002, -0.069, 21.52], [3.167, 11.529, 21.489], [1.585, 8.626, 21.528], [-0.005, 5.725, 21.516], [-1.597, 2.83, 21.503], [1.586, 14.443, 21.521], [0.013, 11.531, 21.502], [-1.582, 8.632, 21.52], [-3.17, 5.742, 21.521], [-1.579, 14.426, 21.516], [-3.159, 11.534, 21.529], [-4.751, 8.636, 21.516], [6.334, 9.62, 19.881], [4.749, 6.739, 19.892], [3.167, 3.8, 19.881], [-6.335, 9.644, 19.889], [-3.172, 3.846, 19.877], [3.167, 9.607, 19.877], [1.586, 6.739, 19.892], [-0.007, 3.817, 19.878], [-4.751, 6.722, 19.874], [1.588, 12.548, 19.877], [0.0, 9.62, 19.881], [-1.581, 6.729, 19.881], [-0.003, 15.43, 19.881], [-1.577, 12.519, 19.878], [-3.167, 9.643, 19.889], [4.75, 10.6, 18.688], [3.167, 7.696, 18.692], [1.583, 4.795, 18.691], [-0.001, 1.898, 18.69], [3.167, 13.504, 18.684], [1.584, 10.6, 18.688], [0.002, 7.699, 18.691], [-1.585, 4.8, 18.686], [-6.336, 7.706, 18.69], [0.001, 13.501, 18.686], [-1.583, 10.6, 18.69], [-3.167, 7.705, 18.69], [6.333, 7.699, 18.691], [-3.167, 13.496, 18.691], [-4.751, 10.6, 18.691], [4.75, 8.658, 17.493], [3.167, 5.781, 17.504], [1.585, 2.857, 17.491], [-0.003, -0.024, 17.498], [3.167, 11.581, 17.497], [1.585, 8.658, 17.493], [-0.002, 5.774, 17.498], [-1.583, 2.871, 17.494], [1.585, 14.463, 17.489], [-0.001, 11.572, 17.494], [-1.581, 8.677, 17.498], [-3.169, 5.762, 17.489], [-1.582, 14.476, 17.497], [-3.169, 11.559, 17.491], [-4.751, 8.688, 17.503], [6.335, 9.668, 15.865], [4.751, 6.768, 15.865], [3.168, 3.867, 15.865], [-6.335, 9.668, 15.865], [-3.168, 3.867, 15.865], [3.168, 9.668, 15.865], [1.584, 6.768, 15.865], [0.0, 3.867, 15.865], [-4.751, 6.768, 15.865], [1.584, 12.568, 15.865], [0.0, 9.668, 15.865], [-1.584, 6.768, 15.865], [0.0, 15.469, 15.865], [-1.584, 12.568, 15.865], [-3.168, 9.668, 15.865], [4.751, 8.701, 12.84], [3.168, 5.801, 12.84], [1.584, 2.9, 12.84], [0.0, 0.0, 12.84], [3.168, 11.602, 12.84], [1.584, 8.701, 12.84], [0.0, 5.801, 12.84], [-1.584, 2.9, 12.84], [1.584, 14.502, 12.84], [0.0, 11.602, 12.84], [-1.584, 8.701, 12.84], [-3.168, 5.801, 12.84], [-1.584, 14.502, 12.84], [-3.168, 11.602, 12.84], [-4.751, 8.701, 12.84], [6.335, 9.668, 11.206], [4.751, 6.768, 11.206], [3.168, 3.867, 11.206], [-6.335, 9.668, 11.206], [-3.168, 3.867, 11.206], [3.168, 9.668, 11.206], [1.584, 6.768, 11.206], [0.0, 3.867, 11.206], [-4.751, 6.768, 11.206], [1.584, 12.568, 11.206], [0.0, 9.668, 11.206], [-1.584, 6.768, 11.206], [0.0, 15.469, 11.206], [-1.584, 12.568, 11.206], [-3.168, 9.668, 11.206], [4.751, 10.635, 10.01], [3.168, 7.734, 10.01], [1.584, 4.834, 10.01], [0.0, 1.934, 10.01], [3.168, 13.535, 10.01], [1.584, 10.635, 10.01], [0.0, 7.734, 10.01], [-1.584, 4.834, 10.01], [-6.335, 7.734, 10.01], [0.0, 13.535, 10.01], [-1.584, 10.635, 10.01], [-3.168, 7.734, 10.01], [6.335, 7.734, 10.01], [-3.168, 13.535, 10.01], [-4.751, 10.635, 10.01], [4.751, 8.701, 8.818], [3.168, 5.801, 8.818], [1.584, 2.9, 8.818], [0.0, 0.0, 8.818], [3.168, 11.602, 8.818], [1.584, 8.701, 8.818], [0.0, 5.801, 8.818], [-1.584, 2.9, 8.818], [1.584, 14.502, 8.818], [0.0, 11.602, 8.818], [-1.584, 8.701, 8.818], [-3.168, 5.801, 8.818], [-1.584, 14.502, 8.818], [-3.168, 11.602, 8.818], [-4.751, 8.701, 8.818], [6.335, 9.668, 7.183], [4.751, 6.768, 7.183], [3.168, 3.867, 7.183], [-6.335, 9.668, 7.183], [-3.168, 3.867, 7.183], [3.168, 9.668, 7.183], [1.584, 6.768, 7.183], [0.0, 3.867, 7.183], [-4.751, 6.768, 7.183], [1.584, 12.568, 7.183], [0.0, 9.668, 7.183], [-1.584, 6.768, 7.183], [0.0, 15.469, 7.183], [-1.584, 12.568, 7.183], [-3.168, 9.668, 7.183]]}}], "notes_on_the_results": {"notes": ["in the slab's own method the sheet's valence edge lies at −0.09 eV from the Fermi level, so with 0.1 eV of smearing holes enter that band and hold the Fermi level there; the hole barrier uses HSE06's edge with its spin–orbit shift, which lies at −0.19 eV from that one"]}, "run_times": ["starting structure from the learned potential PET-MAD, 2 runs (134 to 182 atoms): 78 to 89 s each on 16 vCPUs (AMD EPYC).", "r²SCAN+rVV10 relaxation in our DFT code, 2 runs (134 to 182 atoms): 417 to 739 s each on 60 vCPUs (AMD EPYC, Intel Xeon).", "r²SCAN+rVV10 single point in our DFT code, 2 runs (134 to 182 atoms): 187 to 312 s each on 60 vCPUs (Intel Xeon).", "r²SCAN+rVV10 single points on the whole and its two parts in our DFT code, 2 runs (134 to 182 atoms): 133 to 478 s each on 60 vCPUs (AMD EPYC, Intel Xeon)."]}